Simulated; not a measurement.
{"formula": "MgAlON", "space_group": "Pca2_1", "property": "infrared spectrum", "method": {"name": "r²SCAN, from the harmonic vibrations at Γ and the Born charges", "program": "dft", "known_error": "In our tests of r²SCAN on 200 measured infrared and Raman lines of 41 crystals, half of the frequencies were within 1.6% and nine in ten within 7%, soft ones worst, but no intensity was compared with a measurement."}, "notes": ["By symmetry, the optical modes are 12A2, seen in Raman spectra alone; and 11A1 + 11B1 + 11B2, seen in both Raman and infrared spectra.", "Only a few kinds of bond are examined in naming a mode's motion, so it may also stretch others.", "The lines are at their harmonic, transverse frequencies. Stability away from Γ wasn't calculated. Intensities are areas, averaged over directions and for a mole of the formula as it's written. A relative one has the largest as 100, and is null where symmetry forbids the line. Brackets give the direction of the field that is absorbed. Only the main shares of the kinetic energy are given.", "The remaining notes are on the crystal's structure and ground state.", "The gap in r²SCAN is typically 20 to 30% too narrow, by our tests."], "caution": "Some of these results are doubtful; see the notes after them.", "values": {"infrared_active_lines": 33, "strongest_line_cm-1": 706, "its_intensity_km_per_mol": 557, "total_intensity_km_per_mol": 3081, "highest_polar_longitudinal_frequency_cm-1": 879, "lines": [{"frequency_cm-1": 181, "symmetry": "B1 (∥ a)", "relative_intensity": 0, "raman_active": true, "kinetic_energy": "Mg 43%, Al 22%, O 21%"}, {"frequency_cm-1": 204, "symmetry": "A2", "relative_intensity": null, "raman_active": true, "kinetic_energy": "Mg 45%, Al 22%, O 17%"}, {"frequency_cm-1": 210, "symmetry": "A1 (∥ c)", "relative_intensity": 0, "raman_active": true, "kinetic_energy": "Mg 43%, Al 24%, O 22%"}, {"frequency_cm-1": 253, "symmetry": "B2 (∥ b)", "relative_intensity": 0, "raman_active": true, "kinetic_energy": "Mg 61%, O 18%, Al 16%"}, {"frequency_cm-1": 258, "symmetry": "A1 (∥ c)", "relative_intensity": 2, "raman_active": true, "kinetic_energy": "Mg 46%, Al 32%"}, {"frequency_cm-1": 270, "symmetry": "A2", "relative_intensity": null, "raman_active": true, "kinetic_energy": "Mg 57%, Al 19%, O 18%"}, {"frequency_cm-1": 272, "symmetry": "A2", "relative_intensity": null, "raman_active": true, "kinetic_energy": "Mg 47%, O 23%, Al 23%"}, {"frequency_cm-1": 280, "symmetry": "B1 (∥ a)", "relative_intensity": 0, "raman_active": true, "kinetic_energy": "Al 39%, Mg 36%, N 17%"}, {"frequency_cm-1": 299, "symmetry": "A1 (∥ c)", "relative_intensity": 0, "raman_active": true, "kinetic_energy": "Mg 58%, Al 17%, N 15%"}, {"frequency_cm-1": 347, "symmetry": "B2 (∥ b)", "relative_intensity": 2, "raman_active": true, "kinetic_energy": "Mg 63%"}, {"frequency_cm-1": 363, "symmetry": "B1 (∥ a)", "relative_intensity": 0, "raman_active": true, "kinetic_energy": "Mg 75%, Al 17%"}, {"frequency_cm-1": 367, "symmetry": "A1 (∥ c)", "relative_intensity": 1, "raman_active": true, "kinetic_energy": "Al 45%, Mg 34%"}, {"frequency_cm-1": 377, "symmetry": "B2 (∥ b)", "relative_intensity": 0, "raman_active": true, "kinetic_energy": "Mg 41%, Al 37%"}, {"frequency_cm-1": 380, "symmetry": "A2", "relative_intensity": null, "raman_active": true, "kinetic_energy": "Al 50%, Mg 32%"}, {"frequency_cm-1": 394, "symmetry": "B2 (∥ b)", "relative_intensity": 1, "raman_active": true, "kinetic_energy": "Al 47%, Mg 28%"}, {"frequency_cm-1": 401, "symmetry": "A1 (∥ c)", "relative_intensity": 3, "raman_active": true, "kinetic_energy": "Al 54%, O 22%"}, {"frequency_cm-1": 424, "symmetry": "A2", "relative_intensity": null, "raman_active": true, "kinetic_energy": "O 35%, Al 33%, Mg 26%"}, {"frequency_cm-1": 434, "symmetry": "B1 (∥ a)", "relative_intensity": 0, "raman_active": true, "kinetic_energy": "Mg 42%, O 27%, Al 27%"}, {"frequency_cm-1": 448, "symmetry": "A1 (∥ c)", "relative_intensity": 58, "raman_active": true, "kinetic_energy": "O 65%, Mg 27%"}, {"frequency_cm-1": 466, "symmetry": "B2 (∥ b)", "relative_intensity": 2, "raman_active": true, "kinetic_energy": "O 58%, Al 23%, Mg 15%"}, {"frequency_cm-1": 468, "symmetry": "A2", "relative_intensity": null, "raman_active": true, "kinetic_energy": "Mg 34%, O 31%, Al 29%"}, {"frequency_cm-1": 473, "symmetry": "B1 (∥ a)", "relative_intensity": 7, "raman_active": true, "kinetic_energy": "O 61%, Mg 22%, Al 16%"}, {"frequency_cm-1": 481, "symmetry": "B2 (∥ b)", "relative_intensity": 3, "raman_active": true, "kinetic_energy": "O 41%, Mg 29%, Al 27%"}, {"frequency_cm-1": 485, "symmetry": "A2", "relative_intensity": null, "raman_active": true, "kinetic_energy": "Al 44%, Mg 35%"}, {"frequency_cm-1": 502, "symmetry": "B1 (∥ a)", "relative_intensity": 43, "raman_active": true, "kinetic_energy": "O 61%, Mg 33%"}, {"frequency_cm-1": 507, "symmetry": "A1 (∥ c)", "relative_intensity": 1, "raman_active": true, "kinetic_energy": "O 68%, Mg 27%"}, {"frequency_cm-1": 508, "symmetry": "A2", "relative_intensity": null, "raman_active": true, "kinetic_energy": "O 79%"}, {"frequency_cm-1": 545, "symmetry": "B1 (∥ a)", "relative_intensity": 8, "raman_active": true, "kinetic_energy": "Al 58%, O 18%"}, {"frequency_cm-1": 546, "symmetry": "B2 (∥ b)", "relative_intensity": 71, "raman_active": true, "kinetic_energy": "O 55%, Mg 25%, Al 18%"}, {"frequency_cm-1": 575, "symmetry": "B1 (∥ a)", "relative_intensity": 12, "raman_active": true, "kinetic_energy": "O 65%, Al 30%", "motion": "stretches Al–O"}, {"frequency_cm-1": 577, "symmetry": "A2", "relative_intensity": null, "raman_active": true, "kinetic_energy": "O 65%, Al 30%", "motion": "stretches Al–O"}, {"frequency_cm-1": 582, "symmetry": "A1 (∥ c)", "relative_intensity": 23, "raman_active": true, "kinetic_energy": "N 48%, O 25%"}, {"frequency_cm-1": 591, "symmetry": "B2 (∥ b)", "relative_intensity": 64, "raman_active": true, "kinetic_energy": "O 55%, Al 41%", "motion": "stretches Al–O"}, {"frequency_cm-1": 607, "symmetry": "A2", "relative_intensity": null, "raman_active": true, "kinetic_energy": "N 72%"}, {"frequency_cm-1": 616, "symmetry": "B1 (∥ a)", "relative_intensity": 6, "raman_active": true, "kinetic_energy": "N 64%, Al 19%"}, {"frequency_cm-1": 650, "symmetry": "B2 (∥ b)", "relative_intensity": 6, "raman_active": true, "kinetic_energy": "N 84%"}, {"frequency_cm-1": 655, "symmetry": "A1 (∥ c)", "relative_intensity": 27, "raman_active": true, "kinetic_energy": "O 36%, N 31%, Al 28%"}, {"frequency_cm-1": 690, "symmetry": "A1 (∥ c)", "relative_intensity": 86, "raman_active": true, "kinetic_energy": "N 67%, Al 25%", "motion": "stretches Al–N"}, {"frequency_cm-1": 706, "symmetry": "B1 (∥ a)", "relative_intensity": 100, "raman_active": true, "kinetic_energy": "N 69%, Al 30%", "motion": "stretches Al–N"}, {"frequency_cm-1": 714, "symmetry": "A2", "relative_intensity": null, "raman_active": true, "kinetic_energy": "N 81%, Al 18%", "motion": "stretches Al–N"}, {"frequency_cm-1": 724, "symmetry": "A1 (∥ c)", "relative_intensity": 0, "raman_active": true, "kinetic_energy": "N 76%, Al 18%", "motion": "stretches Al–N"}, {"frequency_cm-1": 724, "symmetry": "B2 (∥ b)", "relative_intensity": 9, "raman_active": true, "kinetic_energy": "N 72%, Al 21%", "motion": "stretches Al–N"}, {"frequency_cm-1": 748, "symmetry": "B1 (∥ a)", "relative_intensity": 7, "raman_active": true, "kinetic_energy": "N 95%", "motion": "stretches Al–N"}, {"frequency_cm-1": 748, "symmetry": "A2", "relative_intensity": null, "raman_active": true, "kinetic_energy": "N 82%, Al 16%", "motion": "stretches Al–N"}, {"frequency_cm-1": 770, "symmetry": "B2 (∥ b)", "relative_intensity": 8, "raman_active": true, "kinetic_energy": "N 81%", "motion": "stretches Al–N"}]}, "structure": {"cell": {"a": 5.525, "b": 6.355, "c": 5.062}, "sites": [["Mg", "4a", 0.0829, 0.1343, 0], ["Al", "4a", 0.0867, 0.6143, 0.0067], ["O", "4a", 0.067, 0.1382, 0.6016], ["N", "4a", 0.0975, 0.6105, 0.6374]], "relaxed_in": "r²SCAN", "starting_structure": "a calculated one from the Open Quantum Materials Database"}, "ground_state": {"method": "r²SCAN", "program": "dft", "energy_above_hull_meV_per_atom": 85, "magnetic_order": "none"}, "notes_on_the_results": {"notes": ["The second strongest line, at 690 cm⁻¹, is 86% as strong as the strongest, so a small error could make them change places.", "The Born charges, as means over directions and each element's atoms, are 1.96 for Mg, 2.44 for Al, −2.04 for O and −2.35 for N. A line's dipole needn't follow from the mean Born charges, since their principal values run from −2.70 to −1.82 for N."]}, "run_times": {"this_property": ["r²SCAN DFPT Γ-point phonons, permittivity and Born charges with their ground state (16 atoms, 48 k-points, further k-points of its own for the field's response): 43 s on 16 vCPUs (AMD EPYC)."]}}